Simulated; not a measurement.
{"formula": "LiGe2VO6", "space_group": "P2_1/c", "property": "band gap", "method": {"name": "HSE06, without phonons or spin–orbit coupling", "program": "dft", "known_error": "In our tests on seven magnetic oxides of Ti or V, HSE06's gap was 0.9 to 2.2 eV wider than the measured one."}, "notes": ["Excitations within a partly filled d shell can absorb light far below this gap.", "Coordinates of k are in the reciprocal axes of the conventional cell.", "The remaining notes are on the crystal's structure and ground state.", "r²SCAN+U can choose the wrong magnetic order, or give one to a crystal that really has none."], "values": {"band_gap_eV": 3.32, "gap_type": "direct", "valence_top_at": "Γ", "conduction_bottom_at": "Γ", "least_direct_gap_eV": 3.32, "sizes_of_the_largest_moments_within_atomic_spheres_μB": {"V": 1.5}}, "measured": ["Measured: ordered moment 1.14 μB (monoclinic pyroxene, antiferromagnetic, powder, for V, neutron scattering).", "Measured: ordered moment 1.14 μB (for V, roughly, by neutron diffraction)."], "structure": {"cell": {"a": 9.865, "b": 8.745, "c": 5.391, "beta": 108.09}, "sites": [["Li", "4e", 0.2446, 0.0103, 0.2857], ["Ge", "4e", 0.0534, 0.1594, 0.7339], ["Ge", "4e", 0.4537, 0.1569, 0.7129], ["V", "4e", 0.2482, 0.6572, 0.2899], ["O", "4e", 0.1114, 0.1873, 0.4575], ["O", "4e", 0.1348, 0.503, 0.3938], ["O", "4e", 0.1343, 0.6671, 0.8867], ["O", "4e", 0.3596, 0.6651, 0.6847], ["O", "4e", 0.3799, 0.5212, 0.2061], ["O", "4e", 0.3831, 0.2083, 0.3808]], "relaxed_in": "r²SCAN+U (U = 1 eV on V)", "starting_structure": "a measured one from the Crystallography Open Database"}, "ground_state": {"method": "r²SCAN+U", "program": "dft", "energy_above_hull_meV_per_atom": 0, "band_gap_eV": 1.74, "magnetic_order": "antiferromagnetic"}, "notes_on_the_results": {"notes": ["The valence bands are as high at the zone-boundary point k = (0.5, 0, 0), to within 0.01 eV."]}, "run_times": {"this_property": ["HSE06 single point with band energies (40 atoms, 20 k-points, bands at 6 k-points, spin-polarised): 3.4 min on 16 vCPUs (AMD EPYC)."]}}